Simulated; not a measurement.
{"formula": "TbTe", "space_group": "Fm-3m", "property": "plasma frequency and Fermi velocity", "method": {"name": "r²SCAN+rVV10", "program": "Our DFT code and BoltzTraP2 26.3.1", "known_error": "In our tests on 28 metals, its plasma frequencies missed the measured ones by 13% in the median and were mostly too high, most of all in the magnets Fe and FeSn, at 1.7 and 2.6 times the measured."}, "notes": ["BoltzTraP2 interpolated the bands from 120 irreducible k-points. The sums over the Fermi surface are at 300 K, without spin–orbit coupling. The plasma frequency is Drude's, unscreened. All electrons are taken to have one mean free path λ, which isn't calculated. Correlations that make electrons heavier are left out.", "The remaining notes are on the crystal's structure and ground state.", "A real form can lie above another if it is made at high pressure or temperature. DFT can also misrank two forms, as r²SCAN puts rutile above anatase, and hcp Co above bcc.", "Tb is calculated as trivalent, with its 4f electrons held in the core, so their moment and levels are left out. Its PAW file is pslibrary's, regenerated with an added f projector that was set by agreement with VASP.", "The ground state's values with spin–orbit coupling are our DFT code's without it, plus the changes that VASP finds in r²SCAN, since our DFT code can't add it with our PAW files that hold 4f electrons in the core."], "caution": "The crystal's structure or ground state is in some doubt; see the notes after the results.", "values": {"plasma_frequency_eV": 6.08, "rms_fermi_velocity_1e5_m_per_s": 8.73, "resistivity_times_mean_free_path_1e-16_ohm_m2": 12.0}, "structure": {"cell": {"a": 6.136}, "sites": [["Tb", "4a", 0, 0, 0], ["Te", "4b", 0.5, 0.5, 0.5]], "relaxed_in": "r²SCAN+rVV10", "starting_structure": "a measured one from the Crystallography Open Database"}, "ground_state": {"method": "r²SCAN+rVV10", "program": "our DFT code", "energy_above_hull_meV_per_atom": 33, "magnetic_order_without_4f_moments": "none"}, "notes_on_the_results": {"notes": ["On their own k-mesh, these sums have 0.54 states per eV and atom at the Fermi level.", "The remaining notes are on the crystal's structure and ground state.", "The crystal lies 33 meV per atom above another structure of this formula, one from OQMD in space group P6_3/mmc."]}, "run_times": {"this_property": ["Our DFT code, r²SCAN+rVV10 single point with band energies, 3 runs (2 atoms, 9×9×9 k-mesh): from 6 s (bands at 56 k-points) to 7 s (bands at 320 k-points) on 4 vCPUs (AMD EPYC), summing to 20 s.", "BoltzTraP2, band interpolation and Boltzmann transport, 2 runs (2 atoms, 5 bands): 12 s (56 irreducible k-points) and 12 s (120 irreducible k-points) on 4 vCPUs (AMD EPYC).", "Together these used 2.9 vCPU-minutes."]}}